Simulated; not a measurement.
{"formula": "SrB2O4", "space_group": "Pbcn", "property": "large polarons", "method": {"name": "r²SCAN, by Fröhlich's model and Feynman's solution of it, from the band masses, the Born charges and the vibrations at Γ", "program": "dft", "known_error": "In our tests on six simple semiconductors and halides, the electrons' coupling lay within 20% of the value that follows from measurements in five (listed by Devreese, arXiv:cond-mat/0004497) and was half of it in CuCl (whose measured phonon we took from memory), and holes, edges of d or f bands and compounds of Pb, Bi or Po weren't tested."}, "notes": ["Masses are in electron masses, at the polar phonons' energy from each band edge, and α is the Fröhlich coupling. The model leaves out short-range forces, which can trap a carrier whatever its α.", "Here k is in the reciprocal vectors of the cell that is given.", "The remaining notes are on the crystal's structure and ground state.", "A real form can lie above another if it is made at high pressure or temperature. DFT can also misrank two forms, as r²SCAN puts rutile above anatase, and hcp Co above bcc.", "The gap in r²SCAN is typically 20 to 30% too narrow, by our tests."], "structure": {"cell": {"a": 12.033, "b": 4.343, "c": 6.583}, "sites": [["Sr", "4c", 0, 0.2382, 0.25], ["B", "8d", 0.1943, 0.3305, 0.6262], ["O", "8d", 0.091, 0.2364, 0.5944], ["O", "8d", 0.2112, 0.3503, 0.1471]], "relaxed_in": "r²SCAN", "starting_structure": "a measured one from the Crystallography Open Database"}, "values": {"electron_frohlich_coupling": 2.61, "electron_polaron_binding_meV": 162, "electron_polaron_mass_m_e": 0.91, "hole_frohlich_coupling": 6.53, "hole_polaron_binding_meV": null, "hole_polaron_mass_m_e": null, "mean_longitudinal_polar_phonon_meV": 59}, "ground_state": {"method": "r²SCAN", "program": "dft", "energy_above_hull_meV_per_atom": 7, "magnetic_order": "none"}, "notes_on_the_results": {"notes": ["ε∞ is 2.64 and ε₀ is 6.34, and 1/ε∞ − 1/ε₀, as a mean over directions, is 0.221. The longitudinal polar modes that screen most lie between 25 and 188 meV. One mean stands for them only roughly.", "Electrons, at Γ: the conductivity mass is 0.53, and α uses ⟨√m⟩² = 0.53. Summed over the polar modes, α is 2.61, and with a mean phonon of 60 meV the length √(ħ/2mω) is 11.0 Å. The polaron is bound by 162 meV, and its mass is 0.91.", "Holes, at the zone-boundary point k = (0, 0.5, 0): the conductivity mass is 3.3, and α uses ⟨√m⟩² = 3.2, over 2 bands. Summed over the polar modes, α is 6.53, and with a mean phonon of 58 meV the length √(ħ/2mω) is 4.5 Å. The polaron is bound by 431 meV, and its mass is 44. With the band's anisotropy, the coupling adds to the polaron's mass, to first order, as α = 7.92 would in a round band. The bands' mixing, which is left out, would make the polaron heavier. By direction and band, the masses run from about 1.3 to 9.1 or more, so one mass stands for them only roughly. The polaron's binding and mass count as no value, since so strongly coupled a carrier may well trap itself and hop, which a large polaron's model doesn't describe. Another valley at Γ, 0.10 eV further from the gap, is left out.", "Each band within 0.12 eV of an edge is calculated out to 0.4 Å⁻¹ from it, and interpolated smoothly between the calculated directions. The conductivity mass is from the carriers' mean squared speed in those bands, by Boltzmann's weights. Their kT is set to two fifths of the phonons' energy, so that a parabolic band's current would be carried at that energy.", "For the coupling and the range of masses, a band is taken as a parabola in each direction, which understates α and the polaron's mass where it flattens further out. Where it doesn't reach the phonons' energy, the parabola is fitted where it comes nearest to that, and is rough. In the coupling, a split-off band counts by its Boltzmann factor at 300 K, or is left out if it's over 0.04 eV away and flat in some direction. A polaron's mass is the conductivity mass times the factor that Feynman's whole solution gives for the ellipsoid that best fits its band.", "The remaining notes are on the crystal's structure and ground state.", "The crystal lies 7 meV per atom above another structure of this formula, one built by analogy with a form of SrB₂S₄, in space group P2_1/c."]}, "run_times": {"this_property": ["r²SCAN DFPT Γ-point phonons, permittivity and Born charges with their ground state (28 atoms, 24 k-points, 24-point k-mesh for the density and further k-points of its own for the field's response): 5 s on one H100 GPU.", "r²SCAN single point with band energies, 2 runs (28 atoms, 24 k-points, bands at 56 k-points): 10 s each on 16 vCPUs (AMD EPYC).", "r²SCAN single point with band energies, 2 runs (28 atoms, 24 k-points, bands at 4 k-points): 11 to 12 s each on 4 vCPUs (AMD EPYC).", "Together these used 6.9 vCPU-minutes and 5 s of an H100."]}}